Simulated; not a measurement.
{"formula": "WO(PO4)", "space_group": "C2/c", "property": "band gap and magnetic moments under pressure", "method": {"name": "r²SCAN+U (U = 3 eV on W), from cells of slightly less and more volume with the shape and atoms relaxed, at 0 K", "program": "dft", "known_error": "In our tests of r²SCAN on nine mostly stiff crystals without moments, the gap's dE/d ln V was on average 1.0 eV from the measured one and its dE/dP 7 meV per GPa, though a soft crystal's error per GPa can be many times that, and those tests say nothing of a magnet's slopes."}, "notes": ["The slopes leave out spin–orbit coupling, which can change them.", "The remaining notes are on the crystal's structure and ground state.", "The gap in r²SCAN+U may be too narrow, but a U on Mo or W can also open a gap in a crystal that is really a metal.", "The magnetic orders were compared without spin–orbit coupling, which is strong on W, and can change which is lowest.", "r²SCAN+U can choose the wrong magnetic order, or give one to a crystal that really has none.", "A U can give moments to a compound with one d electron that really has none, as it does the metal SrVO₃, and VO₂, whose ions really pair."], "caution": "Some of these results are doubtful; see the notes after them.", "values": {"gap_slope_with_pressure_meV_per_GPa": 13.7, "gap_slope_with_log_volume_eV": -0.67, "least_direct_gap_slope_with_log_volume_eV": null, "log_moment_slope_with_log_volume": -0.03, "hydrostatic_bulk_modulus_GPa": 48.9}, "structure": {"cell": {"a": 7.436, "b": 7.293, "c": 7.34, "beta": 120.05}, "sites": [["W", "4a", 0, 0, 0], ["P", "4e", 0, 0.3836, 0.25], ["O", "4e", 0, 0.9372, 0.25], ["O", "8f", -0.0076, 0.2613, 0.0761], ["O", "8f", 0.1897, 0.5095, 0.3415]], "relaxed_in": "r²SCAN+U (U = 3 eV on W)", "starting_structure": "a calculated one from the Alexandria database"}, "ground_state": {"method": "r²SCAN+U", "program": "dft", "energy_above_hull_meV_per_atom": 15, "band_gap_eV": 1.11, "band_gap_with_spin_orbit_eV": 1.11, "magnetic_order": "antiferromagnetic"}, "notes_on_the_results": {"notes": ["With 2% less and more volume (steps of 0.02 in ln V), and the shape and atoms relaxed, in the same magnetic order, the pressure changes by +1.08 and −0.88 GPa, which is a bulk modulus of 48.9 GPa. Each 1% of volume changes a by −0.09%, b by 0.89% and c by 0.07%, and the angles too.", "The r²SCAN+U gap changes by +15 meV when squeezed and by −12 meV when stretched, so dE/d ln V is −0.67 eV and dE/dP is 13.7 meV per GPa.", "The least direct gap changes by +1 meV when squeezed and by +10 meV when stretched. Those make no single slope. The squeezed side alone gives a dE/d ln V of −0.07 eV and the stretched side 0.52, and neither counts as a result.", "The integral of the spin density's size, which is 0.16 μB per atom, changes by +0.04% when squeezed and by −0.08% when stretched, so d ln m/d ln V is −0.03.", "A slope of under 1 eV in the volume is within the method's error, so even its sign is unsure.", "The remaining notes are on the crystal's structure and ground state.", "The crystal lies 15 meV per atom above another structure of this formula, one from the Materials Project in space group P2_12_12_1."]}, "run_times": {"this_property": ["r²SCAN+U relaxation in a fixed cell, 7 runs (28 atoms, 5×5×5 k-mesh, spin-polarised): from 99 s to 2.9 min (both of those: 6 steps) on 16 vCPUs (Intel Xeon), summing to 14 min.", "r²SCAN+U single point with band energies, 3 runs (28 atoms, 5×5×5 k-mesh, bands at 56 k-points, spin-polarised): 17 to 44 s each on 16 vCPUs, summing to 1.7 min.", "Together these used 4.3 vCPU-hours."]}}